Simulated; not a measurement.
{"formula": "MgTe", "space_group": "F-43m", "property": "surface energy and band edges", "of": {"face": "(2 1 0)", "termination": "half a plane of Mg, with Te at 0.72 Å beneath it as cut"}, "method": {"name": "r²SCAN+rVV10 on a slab, with HSE06 for the band edges that are marked so", "program": "dft", "known_error": "In our tests on ten faces, ionisation energies were on average 0.4 eV off in HSE06 and 0.8 in r²SCAN, and up to 1.1 and 1.7 too low (MgO), and seven faces' affinities 0.3 and 0.4 eV off on average, and up to 0.9 and 1.2; the surface energy is untested."}, "notes": ["The band edges are the crystal's own, and leave out the face's states in the gap.", "The cut leaves half of one plane on each side, and a face that ends in a whole plane can have very different values.", "The cut breaks 8.6 Mg–Te (2.79 Å) bonds per nm², for the two new faces together.", "The slab is bare and stoichiometric. A learned potential (PET-OMat) chose its cut and starting positions, from which r²SCAN+rVV10 relaxed it, with its middle held. A reconstruction may have been missed.", "The remaining notes are on the crystal's structure and ground state.", "The gap in r²SCAN+rVV10 is typically 20 to 30% too narrow, by our tests.", "With spin–orbit coupling a gap in r²SCAN+rVV10 is usually too narrow, so it needn't be nearer the real one than the gap without."], "caution": "Some of these results are doubtful; see the notes after them.", "structure": {"cell": {"a": 6.441}, "sites": [["Mg", "4a", 0, 0, 0], ["Te", "4c", 0.25, 0.25, 0.25]], "relaxed_in": "r²SCAN+rVV10", "starting_structure": "a calculated one from the Open Quantum Materials Database", "slab": {"atoms": 60, "thickness_A": 21.6, "surface_cell": {"a": 6.44, "b": 14.4, "gamma": 90.0}}}, "values": {"surface_energy_J_per_m2": 0.72, "ionisation_energy_eV": 6.99, "electron_affinity_eV": 3.89, "ionisation_energy_hse06_eV": 7.23, "electron_affinity_hse06_eV": 3.9, "gap_at_face_eV": 1.39, "filled_surface_states_above_valence_top_eV": 1.71, "tensile_surface_stress_averaged_over_directions_N_per_m": -0.1, "outer_atoms_move_out_from_slab_middle_A": {"Mg": -2.46}}, "ground_state": {"method": "r²SCAN+rVV10", "program": "dft", "energy_above_hull_meV_per_atom": 0, "magnetic_order": "none"}, "notes_on_the_results": {"notes": ["Relaxing forms new Mg–Te bonds of 2.95 Å in place of severed ones.", "It moves Mg atoms by up to 2.8 Å, so the values are of a face that has rearranged, and may no longer end as it was cut.", "The values leave out spin–orbit coupling, which takes the crystal's gap from 3.10 to 2.84 eV, and can move both band edges.", "Another cut of this face gives 0.62 J/m², as the mean of its two sides.", "Another cut of this face gives 0.66 J/m², as the mean of its two sides."]}, "run_times": {"this_property": ["The learned potential PET-OMat, first guess at the structure, which DFT may not use (2 atoms): 10 s on 4 vCPUs (AMD EPYC).", "The learned potential PET-OMat, screening and relaxations of candidate slabs, 4 runs (at most 128 atoms): from 26 s (1 face) to 65 s (7 faces) on 16 vCPUs (AMD EPYC), summing to 3.1 min.", "r²SCAN+rVV10 relaxation in a fixed cell, 10 runs (cell with vacuum): from 11 s (14 atoms, 12 k-points, 4 steps) to 2.0 min (44 atoms, 6 k-points, 10 steps) on 16 vCPUs (AMD EPYC), summing to 9.2 min.", "r²SCAN+rVV10 single point, 10 runs: from 6 s (4 atoms, 128 k-points) to 41 s (20 atoms, 16 k-points, cell with vacuum) on 4 vCPUs, summing to 3.0 min.", "r²SCAN+rVV10 single point, 18 runs: from 15 s (2 atoms, 3,168 k-points) to 3.3 min (60 atoms, 35 k-points, cell with vacuum) on 16 vCPUs (AMD EPYC), summing to 17 min.", "r²SCAN+rVV10 single point with band energies, 5 runs (cell with vacuum): from 28 s (20 atoms, 20 k-points, bands at 22 k-points) to 2.7 min (60 atoms, 8 k-points, bands at 14 k-points) on 16 vCPUs (AMD EPYC), summing to 8.0 min.", "r²SCAN+rVV10 single point with band energies, 2 runs (2 atoms, bands at 1 k-point): 4 s (4×4×4 k-mesh) and 4 s (5×5×5 k-mesh) on 4 vCPUs (AMD EPYC).", "HSE06 single point (2 atoms, 4×4×4 k-mesh): 4 s on 16 vCPUs (AMD EPYC).", "HSE06 single point, 4 runs (cell with vacuum): from 70 s (14 atoms, 6 k-points) to 8.4 min (44 atoms, 2 k-points) on 16 vCPUs (AMD EPYC), summing to 21 min.", "HSE06 single point (44 atoms, 2 k-points, cell with vacuum): 8.1 min on 32 vCPUs (AMD EPYC).", "Together these used 20 vCPU-hours.", "These runs were for 6 cuts of its faces together."]}}